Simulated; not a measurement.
{"formula": "HgBeSe2", "space_group": "Pna2_1", "property": "orbital make-up of the electronic states", "method": {"name": "r²SCAN, with Löwdin's projections of the states", "program": "our DFT code", "known_error": "In our tests on 61 crystals, our DFT code and VASP agreed within 0.05 eV on a centre and 1 point on a share nine times in ten, but another choice of orbitals often changes a share by 10 to 60% of itself, and typically moves a centre by 0.1 eV, or by 0.3 for an early metal's d and 0.7 for a metal's p."}, "notes": ["Our DFT code projects the states on free atoms' orbitals, made orthogonal by Löwdin's method, and our own script averages over energy, so counts and shares are approximate.", "A shell's centre is the mean energy of the middle 80% of its filled states, over all its element's atoms, and its marks are the means around their 10% and 90% points. Its count includes its share of the bonds, so a formally empty shell has one too.", "Energies are from the valence-band top, and states are counted down to −17 eV. A shell may have gaps between its marks, so its centre is a mean and needn't be a level. Weight in a distant band can pull a mark far out, and the centre too.", "The shares of the highest filled and the lowest empty state are means over any states that are degenerate with them. Those within 0.3 eV can differ, since a flatter band nearby can outweigh that state.", "These states are calculated without spin–orbit coupling, which would split Hg 5d and Se 4p.", "The remaining notes are on the crystal's structure and ground state.", "The gap in r²SCAN is typically 20 to 30% too narrow, by our tests.", "With spin–orbit coupling a gap in r²SCAN is usually too narrow, so it needn't be nearer the real one than the gap without."], "caution": "Some of these results are doubtful; see the notes after them.", "structure": {"cell": {"a": 6.797, "b": 8.027, "c": 6.567}, "sites": [["Hg", "4a", 0.0879, 0.1249, 0], ["Be", "4a", 0.0712, 0.6256, 0.0068], ["Se", "4a", 0.0536, 0.5962, 0.6653], ["Se", "4a", 0.1103, 0.1527, 0.5978]], "relaxed_in": "r²SCAN", "starting_structure": "a calculated one from the Alexandria database"}, "values": {"filled_shells": {"Hg 5d": {"electrons_per_atom": 10.0, "centre_eV": -6.44, "lower_mark_eV": -6.7, "upper_mark_eV": -5.2}, "Se 4p": {"electrons_per_atom": 4.7, "centre_eV": -2.53, "lower_mark_eV": -5.6, "upper_mark_eV": -0.7}}, "shares_within_0.3_eV_of_the_valence_band_top_percent": {"Se 4p": 89, "Hg 5d": 6, "the rest": 5}, "shares_within_0.3_eV_of_the_conduction_band_bottom_percent": {"Se 4p": 26, "the rest": 74}, "shares_of_the_highest_filled_state_percent": {"Se 4p": 91, "Hg 5d": 6, "the rest": 3}, "shares_of_the_lowest_empty_state_percent": {"Se 4p": 19, "the rest": 81}}, "ground_state": {"method": "r²SCAN", "program": "our DFT code", "energy_above_hull_meV_per_atom": 30, "magnetic_order": "none"}, "notes_on_the_results": {"notes": ["At the conduction-band bottom the band is so light that few k-points lie near it, so the shares within 0.3 eV of it may be off by 10 points.", "The rest of the states lies in shells that aren't named, such as most elements' outer s, or in no orbital, as between the atoms. At the conduction-band bottom it is so large that the named shells are a poor description. Most metals' empty p shells aren't projected on, so their neighbours' counts and shares take in part of that weight."]}, "run_times": {"this_property": ["Our DFT code, r²SCAN single point with density of states (16 atoms, 48 k-points, 504-point k-mesh for the density of states): 36 s on 16 vCPUs (AMD EPYC)."]}}